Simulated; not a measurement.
{"formula": "NaPrO2", "space_group": "I4_1/amd", "property": "elastic stiffness", "method": {"name": "r²SCAN, from the stresses under strains of about 1% with the atoms relaxed, at 0 K", "program": "our DFT code", "known_error": "In our tests of r²SCAN on semiconductors and insulators without moments, the bulk modulus was typically 6% from the measured one (167 crystals), and the shear modulus 4%, mostly too high (57)."}, "notes": ["The constants are the independent ones, in Voigt's notation, with x along a and y in the plane of a and b.", "The first three moduli are a polycrystal's, as Hill's means of Reuss's and Voigt's bounds, and they give the sound speeds and the Debye temperature. The hydrostatic bulk modulus is a single crystal's, in the limit of zero pressure. The minimum conductivity is Cahill's estimate of what vibrations alone would carry in the same solid fully disordered, at high temperature, and isn't the crystal's.", "An elastically stable crystal can still have unstable vibrations.", "With 4f held in the core, any softening from those electrons' order or their response to a strain is left out. In our tests on 19 such crystals of trivalent lanthanides, eight of them elements, the bulk modulus was typically 4% from the measured one.", "The remaining notes are on the crystal's structure and ground state.", "Pr is calculated as trivalent, with its 4f electrons held in the core, so their moment and levels are left out. Its PAW file is pslibrary's, regenerated with an added f projector that was set by agreement with VASP.", "Pr's filled 4f level can really lie above the anions' bands, and narrow the gap greatly.", "The gap in r²SCAN is usually too narrow, unless a real 4f level lies inside it."], "caution": "The crystal's structure or ground state is in some doubt; see the notes after the results.", "structure": {"origin_choice": 2, "cell": {"a": 4.784, "c": 11.135}, "sites": [["Na", "4a", 0, 0.75, 0.125], ["Pr", "4b", 0, 0.25, 0.375], ["O", "8e", 0, 0.25, 0.156]], "relaxed_in": "r²SCAN", "starting_structure": "a calculated one from the Materials Project"}, "values": {"bulk_modulus_GPa": 90.1, "shear_modulus_GPa": 42.6, "young_modulus_GPa": 110, "poisson_ratio": 0.3, "elastically_stable": true, "elastic_constants_GPa": {"C11": 187, "C12": 101, "C13": 66.1, "C33": 79.9, "C44": 46.2, "C66": 61.2}, "density_g_per_cm3": 5.11, "hydrostatic_bulk_modulus_GPa": 77.9, "bulk_modulus_bounds_GPa": [77.9, 102], "shear_modulus_bounds_GPa": [39.7, 45.4], "universal_anisotropy_index": 1.0, "bulk_over_shear_modulus": 2.12, "young_moduli_along_x_y_z_GPa": [116, 116, 49.6], "linear_compressibilities_along_x_y_z_per_TPa": [0.96, 0.96, 10.9], "longitudinal_sound_speed_km_per_s": 5.36, "transverse_sound_speed_km_per_s": 2.89, "mean_sound_speed_km_per_s": 3.22, "debye_temperature_K": 381, "minimum_lattice_thermal_conductivity_W_per_m_K": 0.98}, "ground_state": {"method": "r²SCAN", "program": "our DFT code", "energy_above_hull_meV_per_atom": 0, "magnetic_order_without_4f_moments": "none"}, "notes_on_the_results": {"notes": ["The remaining notes are on the crystal's structure and ground state.", "Learned potentials relaxed some other structures of this formula and put them higher, and DFT didn't calculate them, so one may still be lower."]}, "run_times": {"this_property": ["Our DFT code, r²SCAN relaxation in a fixed cell for the elastic constants, 2 runs (8 atoms, 147 k-points): 11 s (5 steps) and 11 s (4 steps) on 16 vCPUs (AMD EPYC).", "Our DFT code, r²SCAN relaxation in a fixed cell for the elastic constants, 3 runs (8 atoms, 147 k-points): from 8 s (1 step) to 14 s (3 steps) on 4 vCPUs (AMD EPYC), summing to 36 s.", "Together these used 8.3 vCPU-minutes."]}}